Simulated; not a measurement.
{"material": "amorphous SiO₂/largely crystalline HfO₂ with an oxide layer of 75% Ho and 25% Ge", "family": "dipole layers between amorphous silica and largely crystalline hafnia", "design": {"dopant": "Ho", "codopant": "Ge", "share": 25}, "added_cations_1e14_per_cm2": {"Ge": 1.81, "Ho": 5.44}, "method": "Learned potentials made this structure. NEP89 quenched the two films, and PET-MAD relaxed them, and then, with every mass set to 25 u, melted the middle of the stack at 5000 K, held it at 3200 K for 4.5 ps, cooled it to 1400 K in 9 ps and then to 100 K, and relaxed it. r²SCAN in our DFT code at 500 eV (PAW, Γ point, dipole correction) then relaxed it for up to 12 steps, towards 0.12 eV/Å. Atoms tagged 0 stayed where the potentials put them, and those tagged 2 moved as one body. The undoped stacks' and crystalline oxides' values were calculated beforehand in our DFT code, with the same PAW files. A threshold shift is the vacuum step of a blank, which is the same stack with a layer of HfO₂, less this stack's. The learned potential is poor for open 4f shells, so it melted Y in place of Ho, and only the DFT relaxation tells the two apart. There Ho is trivalent, with its 4f electrons held in the core, so their levels are left out of the gap.", "check_against_measurements": "This method missed its check: for six elements, differences between mean shifts were 0.32 V off, where 0.25 was allowed and predicting no change gives 0.44. That supports a large change's direction, and not its size. The other quantities are unchecked. No measured shift was compared for Ge. No measured shift was compared for Ho.", "limits": "There is no silicon channel, gate metal or fixed charge, and the layer was put at the interface by hand. The potentials have no explicit long-range electrostatics. PET-MAD's energies favour large dipoles more than r²SCAN's do, so it probably exaggerates differences between layers. The slab's free faces can set its gap. The melt's height is fixed by an assumed volume for each oxide, which the added thickness mostly repeats.", "note": "This is one small glass. Its step scatters from glass to glass by 0.6 to 1.2 V, depending on the layer, so only the mean of many is a prediction. A state's shares are as our DFT code divides it among the atoms, and another division would give other shares.", "caution": "Some of these results are doubtful; see the notes after them.", "zero_of_the_shifts": "The blank only adds HfO₂ to HfO₂, which should shift nothing, yet its vacuum step lies 0.26 ± 0.05 V from that of the stack with no layer, for an unknown cause. So the zero of these shifts is unsure by about that much, and those from the blank were mostly more negative than the measured ones.", "threshold_shift_of_all_cells_V": {"mean": -0.332, "standard_error": 0.077, "cells": 127, "mean_from_the_stack_with_no_layer": -0.067}, "r2SCAN": {"vacuum_step_hafnia_less_silica_eV": -0.998, "slab_gap_eV": 4.262, "highest_filled_state_shares": {"Si": 0.0, "O": 0.95, "Hf": 0.05, "Ho": 0.0, "Ge": 0.0}, "lowest_empty_state_shares": {"Si": 0.01, "O": 0.47, "Hf": 0.47, "Ho": 0.04, "Ge": 0.01}, "threshold_shift_V": -0.919, "largest_force_left_eV_per_angstrom": 0.083, "dopants": {"Ge": {"effective_coordination_number": 3.93, "oxygen_bond_angstrom": 1.749, "share_of_its_oxygens_on_Si": 0.5, "share_of_its_oxygens_on_Hf": 0.38}, "Ho": {"effective_coordination_number": 5.5, "oxygen_bond_angstrom": 2.256, "share_of_its_oxygens_on_Si": 0.34, "share_of_its_oxygens_on_Hf": 0.72}}, "Si_O_Si_bridges": 40, "oxygens_on_one_Si": 17, "O_O_bonds": 0}, "structure_from_the_learned_potentials": {"cell_angstrom": [10.5, 10.5, 29.0], "elements": "Si Si O O Si O Si O O O O O Si O O O Si O O O O Si O O Si O O O O O Si O O O O O O Si O O Si O O O Si O O O O O O Si O Si O O O Si O Si Si O Si Si Si Si Si O Si O Si O O O O Hf O Hf O O Hf O O Hf Hf Hf O Hf Hf O Hf O O O O O O O O Hf Hf O O O Hf Hf O Hf O O O O O Hf O O Hf Hf O O O Hf O O O O O Hf O O O Hf Hf O O O O Hf Hf Hf O O O O O Ho O O O O Ho O O O O Ho O Ho Ho O O O Ge Ho Ge", "tags": "111011001010100101001111001110011000111011100111001000000111101000000110222122221111121121111222212122212212221121122211112111211122212211212121111111111111111111111", "positions_angstrom": [[5.451, 8.846, 11.629], [10.369, 4.912, 11.26], [9.491, 9.586, 11.457], [8.092, 8.083, 7.647], [0.242, 2.967, 8.947], [4.798, 6.537, 15.776], [3.524, 4.917, 7.672], [3.116, 3.634, 6.728], [4.222, 8.805, 10.494], [4.098, 6.416, 5.181], [4.298, 3.317, 11.25], [0.769, 2.7, 5.752], [8.416, 8.384, 11.253], [2.774, 8.664, 6.151], [2.64, 6.227, 7.314], [7.678, 1.108, 9.452], [5.498, 5.743, 5.813], [0.357, 4.404, 9.75], [1.29, 6.825, 5.225], [4.812, 10.078, 5.745], [3.576, 0.829, 10.606], [4.454, 4.861, 10.596], [1.362, 8.823, 12.944], [1.693, 9.605, 10.17], [6.309, 0.128, 5.939], [5.06, 5.32, 7.319], [3.704, 0.572, 15.547], [3.702, 5.583, 11.796], [3.539, 4.741, 9.27], [6.863, 2.955, 7.382], [2.055, 2.389, 6.708], [5.173, 2.137, 9.076], [8.128, 7.643, 12.687], [10.346, 6.828, 7.566], [1.585, 2.335, 8.266], [8.13, 5.674, 8.66], [8.638, 1.692, 11.978], [7.567, 1.928, 10.825], [6.898, 8.836, 10.82], [6.619, 6.899, 5.757], [10.208, 1.96, 11.681], [10.326, 1.9, 10.07], [6.004, 5.356, 10.346], [3.594, 10.123, 8.18], [2.75, 7.057, 5.92], [8.759, 5.27, 11.187], [7.57, 3.394, 10.119], [3.34, 8.374, 14.837], [6.418, 1.572, 5.18], [9.166, 7.465, 5.325], [6.119, 1.615, 11.439], [3.431, 10.082, 6.573], [10.021, 4.987, 5.814], [7.791, 7.989, 6.04], [2.642, 0.963, 6.21], [6.151, 4.342, 5.206], [6.517, 0.387, 7.524], [8.161, 5.356, 16.678], [5.266, 7.551, 12.616], [3.255, 9.938, 9.795], [4.761, 1.895, 10.616], [9.66, 3.036, 7.735], [7.59, 4.998, 10.058], [9.029, 7.041, 8.486], [10.364, 6.546, 5.955], [6.956, 3.012, 5.749], [6.589, 1.735, 8.409], [8.534, 3.008, 5.353], [9.867, 3.431, 6.16], [0.032, 3.486, 12.182], [4.589, 8.136, 15.879], [7.341, 9.453, 5.486], [6.009, 7.385, 23.814], [8.401, 9.134, 21.807], [3.201, 0.384, 23.762], [0.209, 3.931, 18.114], [5.68, 2.135, 22.003], [9.818, 0.381, 22.292], [6.008, 0.385, 23.814], [3.152, 9.135, 21.805], [0.406, 7.339, 18.472], [2.24, 0.059, 19.115], [4.068, 5.414, 18.061], [8.125, 2.305, 16.348], [2.812, 2.238, 16.086], [7.153, 9.134, 23.392], [8.549, 3.21, 14.272], [5.557, 3.926, 18.289], [4.567, 7.384, 22.288], [6.78, 4.028, 19.902], [3.637, 9.091, 19.494], [1.303, 5.365, 19.017], [1.618, 7.08, 16.788], [5.68, 5.634, 22.002], [3.151, 2.136, 21.805], [0.759, 0.381, 23.818], [3.151, 5.638, 21.805], [2.094, 7.735, 19.531], [8.449, 3.885, 23.766], [8.261, 5.581, 19.707], [1.905, 5.632, 23.392], [6.008, 3.886, 23.816], [0.43, 9.133, 22.004], [5.979, 8.693, 15.231], [7.154, 5.634, 23.393], [1.904, 2.132, 23.392], [9.166, 7.605, 9.998], [7.154, 2.133, 23.393], [0.759, 3.882, 23.82], [3.2, 3.884, 23.761], [1.5, 4.049, 16.554], [4.028, 8.762, 17.348], [8.401, 2.135, 21.808], [3.005, 5.609, 16.282], [9.477, 2.031, 17.873], [3.201, 7.385, 23.764], [9.817, 7.382, 22.293], [4.568, 3.885, 22.288], [4.514, 7.356, 20.149], [9.457, 3.98, 19.906], [6.222, 5.187, 13.499], [3.122, 5.842, 19.747], [0.429, 5.632, 22.006], [1.322, 2.481, 19.05], [0.733, 0.92, 12.317], [9.406, 5.939, 17.88], [0.428, 2.133, 22.008], [0.353, 0.576, 18.525], [4.108, 3.865, 20.095], [9.659, 0.543, 20.11], [0.761, 7.382, 23.817], [1.906, 9.131, 23.391], [9.817, 3.882, 22.293], [9.577, 7.155, 20.099], [8.45, 7.385, 23.767], [8.45, 0.383, 23.765], [4.511, 0.367, 20.135], [6.76, 7.099, 14.008], [4.568, 0.386, 22.29], [3.191, 1.936, 19.651], [5.679, 9.135, 22.002], [7.068, 5.531, 17.957], [8.401, 5.636, 21.807], [2.088, 2.811, 14.219], [3.995, 2.432, 17.917], [2.704, 7.184, 12.903], [7.548, 0.752, 15.473], [1.247, 1.001, 16.621], [5.656, 2.607, 13.953], [4.016, 3.901, 15.726], [3.858, 3.973, 13.509], [9.375, 4.147, 16.432], [2.337, 5.55, 14.333], [0.713, 5.906, 12.152], [6.788, 2.301, 17.894], [5.653, 0.404, 14.493], [5.273, 10.08, 12.604], [0.45, 4.201, 14.397], [2.015, 9.457, 16.159], [0.205, 9.207, 17.745], [6.915, 4.087, 16.074], [8.056, 6.384, 15.446], [0.723, 9.764, 11.681], [8.053, 2.103, 19.688], [6.908, 3.785, 14.258]]}, "structure_after_r2SCAN": {"cell_angstrom": [10.5, 10.5, 29.0], "elements": "Si Si O O Si O Si O O O O O Si O O O Si O O O O Si O O Si O O O O O Si O O O O O O Si O O Si O O O Si O O O O O O Si O Si O O O Si O Si Si O Si Si Si Si Si O Si O Si O O O O Hf O Hf O O Hf O O Hf Hf Hf O Hf Hf O Hf O O O O O O O O Hf Hf O O O Hf Hf O Hf O O O O O Hf O O Hf Hf O O O Hf O O O O O Hf O O O Hf Hf O O O O Hf Hf Hf O O O O O Ho O O O O Ho O O O O Ho O Ho Ho O O O Ge Ho Ge", "tags": "111011001010100101001111001110011000111011100111001000000111101000000110222122221111121121111222212122212212221121122211112111211122212211212121111111111111111111111", "positions_angstrom": [[5.715, 8.97, 11.587], [10.356, 4.828, 11.309], [9.707, 9.616, 11.359], [8.092, 8.083, 7.647], [0.232, 2.938, 8.959], [5.208, 6.819, 15.622], [3.524, 4.917, 7.672], [3.116, 3.634, 6.728], [4.428, 8.923, 10.513], [4.098, 6.416, 5.181], [4.267, 3.42, 11.24], [0.769, 2.7, 5.752], [8.615, 8.435, 11.207], [2.774, 8.664, 6.151], [2.64, 6.227, 7.314], [7.628, 1.085, 9.485], [5.498, 5.743, 5.813], [0.339, 4.365, 9.783], [1.29, 6.825, 5.225], [4.812, 10.078, 5.745], [3.635, 0.884, 10.613], [4.473, 4.937, 10.549], [1.614, 8.817, 12.905], [1.848, 9.581, 10.177], [6.309, 0.128, 5.939], [5.06, 5.32, 7.319], [4.151, 0.832, 15.494], [3.848, 5.782, 11.732], [3.521, 4.768, 9.263], [6.863, 2.955, 7.382], [2.055, 2.389, 6.708], [5.188, 2.196, 9.073], [8.369, 7.762, 12.663], [10.346, 6.828, 7.566], [1.585, 2.335, 8.266], [8.13, 5.674, 8.66], [8.662, 1.601, 11.986], [7.604, 1.947, 10.837], [7.118, 8.903, 10.74], [6.619, 6.899, 5.757], [10.24, 1.876, 11.679], [10.328, 1.838, 10.059], [6.051, 5.3, 10.299], [3.594, 10.123, 8.18], [2.75, 7.057, 5.92], [8.777, 5.298, 11.212], [7.739, 3.386, 10.098], [3.778, 8.712, 14.795], [6.418, 1.572, 5.18], [9.166, 7.465, 5.325], [6.131, 1.814, 11.456], [3.431, 10.082, 6.573], [10.021, 4.987, 5.814], [7.791, 7.989, 6.04], [2.642, 0.963, 6.21], [6.151, 4.342, 5.206], [6.517, 0.387, 7.524], [8.616, 5.61, 16.622], [5.54, 7.689, 12.592], [3.377, 9.979, 9.805], [4.769, 2.005, 10.619], [9.66, 3.036, 7.735], [7.644, 4.986, 10.059], [9.029, 7.041, 8.486], [10.364, 6.546, 5.955], [6.956, 3.012, 5.749], [6.589, 1.735, 8.409], [8.534, 3.008, 5.353], [9.867, 3.431, 6.16], [0.043, 3.394, 12.173], [5.019, 8.418, 15.832], [7.341, 9.453, 5.486], [6.527, 7.647, 23.71], [8.919, 9.396, 21.703], [3.719, 0.646, 23.657], [0.67, 4.183, 18.004], [6.198, 2.397, 21.899], [10.336, 0.643, 22.188], [6.526, 0.647, 23.71], [3.669, 9.398, 21.7], [0.901, 7.596, 18.397], [2.747, 0.323, 18.974], [4.563, 5.684, 17.94], [8.526, 2.512, 16.281], [3.237, 2.496, 15.97], [7.67, 9.396, 23.287], [8.83, 3.422, 14.252], [6.059, 4.18, 18.177], [5.085, 7.647, 22.183], [7.292, 4.29, 19.791], [4.122, 9.357, 19.45], [1.821, 5.62, 18.868], [2.093, 7.392, 16.701], [6.198, 5.896, 21.898], [3.669, 2.398, 21.701], [1.277, 0.643, 23.713], [3.669, 5.9, 21.701], [2.587, 7.986, 19.455], [8.967, 4.147, 23.662], [8.752, 5.851, 19.618], [2.422, 5.894, 23.288], [6.526, 4.148, 23.712], [0.947, 9.395, 21.9], [6.409, 8.963, 15.188], [7.672, 5.896, 23.288], [2.422, 2.394, 23.288], [9.292, 7.586, 9.974], [7.671, 2.395, 23.288], [1.277, 4.144, 23.716], [3.717, 4.146, 23.656], [1.91, 4.323, 16.421], [4.49, 9.014, 17.299], [8.918, 2.398, 21.704], [3.396, 5.845, 16.215], [9.932, 2.267, 17.779], [3.718, 7.647, 23.659], [10.334, 7.644, 22.188], [5.086, 4.147, 22.184], [5.017, 7.613, 20.047], [9.953, 4.244, 19.8], [6.493, 5.377, 13.512], [3.633, 6.1, 19.638], [0.946, 5.894, 21.901], [1.803, 2.747, 18.95], [0.84, 0.913, 12.319], [9.891, 6.201, 17.778], [0.946, 2.395, 21.903], [0.832, 0.853, 18.45], [4.616, 4.13, 19.988], [10.151, 0.821, 20.027], [1.278, 7.644, 23.713], [2.423, 9.393, 23.287], [10.334, 4.144, 22.189], [10.088, 7.407, 20.009], [8.968, 7.647, 23.663], [8.968, 0.645, 23.661], [4.996, 0.642, 20.042], [7.05, 7.271, 14.041], [5.086, 0.648, 22.185], [3.682, 2.205, 19.536], [6.197, 9.397, 21.897], [7.54, 5.834, 17.888], [8.918, 5.898, 21.703], [2.496, 3.064, 14.095], [4.449, 2.718, 17.8], [3.258, 7.508, 12.97], [7.915, 0.974, 15.403], [1.683, 1.277, 16.528], [5.962, 2.809, 13.924], [4.412, 4.177, 15.622], [4.222, 4.238, 13.45], [9.754, 4.372, 16.38], [2.75, 5.837, 14.255], [0.698, 5.724, 12.317], [7.232, 2.499, 17.857], [6.045, 0.628, 14.403], [5.598, 10.199, 12.568], [0.856, 4.463, 14.174], [2.485, 9.734, 16.194], [0.701, 9.472, 17.703], [7.258, 4.306, 16.09], [8.443, 6.593, 15.368], [0.915, 9.762, 11.687], [8.558, 2.385, 19.601], [7.194, 3.986, 14.277]]}, "notes_on_the_results": {"known_limit": "Where our DFT code holds a lanthanide's 4f shell in the core, it uses pslibrary's PAW files with an added f projector. That projector was set by agreement with VASP, so a repeat in VASP isn't wholly independent. "}, "run_times": ["melt and quench of 2 cells with the learned potential PET-MAD, 64 runs (165 atoms): 2,125 to 6,753 s each on 4 vCPUs (AMD EPYC, Intel Xeon).", "r²SCAN relaxation in our DFT code, 128 runs (165 atoms): 125 to 867 s each on 16 vCPUs (AMD EPYC, Intel Xeon).", "HSE06 single point in our DFT code, 4 runs (165 atoms): 452 to 1,089 s each on 16 vCPUs (AMD EPYC, Intel Xeon)."]}